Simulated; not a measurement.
{"formula": "SrGaNbO5", "space_group": "C2/c", "property": "Bader charges", "method": {"name": "r²SCAN, with Bader's analysis of the density", "program": "our DFT code", "known_error": "In our tests on over 100 crystals, our DFT code's and VASP's mean charges of an element differed by 0.01 e in the median, and by about 0.3 e at most, in perchlorates, where our DFT code's match a calculation with all the electrons."}, "notes": ["Sites are numbered by element in the order of the structure's list, and are given only where an element's atoms differ by 0.05 e or more.", "A Bader charge is not an oxidation state: in a salt it's usually smaller, and in an alloy it also counts how the atoms share the space.", "Our own script averages the atoms' charges, and gives any maximum of the density on a bond between two like atoms of a non-metal or metalloid to those atoms.", "The remaining notes are on the crystal's structure and ground state.", "In a wide-gap oxide of Ti, V, Nb, Ta, Mo or W, the gap in r²SCAN is typically 0 to 15% below the measured edge of absorption, by our tests."], "values": {"mean_charges_e": {"Sr": 1.66, "Ga": 1.94, "Nb": 2.92, "O": -1.31}, "charges_of_unlike_sites_e": {"O1": -1.25, "O2": -1.33, "O3": -1.31}, "mean_basin_volumes_Å3": {"Sr": 17.0, "Ga": 8.9, "Nb": 8.8, "O": 14.9}}, "structure": {"cell": {"a": 6.91, "b": 9.245, "c": 7.484, "beta": 113.98}, "sites": [["Sr", "4e", 0, 0.3299, 0.25], ["Ga", "4e", 0, 0.6865, 0.25], ["Nb", "4a", 0, 0, 0], ["O", "4e", 0, 0.0617, 0.25], ["O", "8f", 0.0965, 0.2013, 0.6], ["O", "8f", 0.2003, 0.4401, 0.913]], "relaxed_in": "r²SCAN", "starting_structure": "a calculated one from the Alexandria database"}, "ground_state": {"method": "r²SCAN", "program": "our DFT code", "energy_above_hull_meV_per_atom": 9, "magnetic_order": "none"}, "run_times": {"this_property": ["Our DFT code, r²SCAN single point with Bader charges (16 atoms, 175 k-points): 9 s on 16 vCPUs (AMD EPYC)."]}}